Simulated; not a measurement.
{"molecule": "CrO2H(NMe2)", "what": "The cross section and rate for the ionisation of (dimethylamido)hydridodioxochromium by electrons, with its polarisability, in the gas", "formula": "C2H7CrNO2", "ligands": {"NMe2": "dimethylamido"}, "about": "Each species is calculated as one molecule in vacuum, in its lowest form found. Molecules are chosen to fill series, and some have never been made.", "series": ["The ions of CrO2HX, in the gas"], "method": {"structure": "The lowest form found of the neutral, a singlet, from starts that the learned potential OrbMol-v2 proposed. It was relaxed in ωB97X-D3(BJ), in PySCF.", "cross_section": "The binary-encounter-Bethe (BEB) model of Kim and Rudd (Phys. Rev. A 50, 3954), a formula with no fitted constant, on the binding and kinetic energies of Hartree–Fock orbitals from PySCF 2.15.1. Those are in def2-TZVP. The level with the largest share (99%) of the orbital that ωB97X-D3(BJ)'s ion lacks is moved to ωB97M-V's vertical ionisation energy, as is any that lies above that, and the others keep Hartree–Fock's energies, which are often too deep. The rates depend strongly on those levels, so they're rougher than the peak. It's the total over all the ions that a collision gives, but leaves out excitation followed by autoionisation. Orbitals of like energies are listed together. Atoms beyond Ne have that basis uncontracted, and SBKJC core potentials, after Huo and Kim (Chem. Phys. Lett. 319, 576). Ionisation from those cores is left out.", "on_G₀W₀'s_levels": "The same sum, on ωB97X-D3(BJ)'s orbitals in that basis, with their binding energies from PySCF's G₀W₀ (density-fitted, by analytic continuation), and with no level moved. Each estimates a band of the photoelectron spectrum, without spin–orbit coupling, though beyond about 20 eV a real band often breaks up into satellites. Levels that DFT puts deeper than 40 eV only keep DFT's energies, and are marked so. A level's make-up is Löwdin's, in the free atoms' orbitals.", "dipole_and_polarisability": "ωB97M-V without its VV10 term, in PySCF, with all electrons in x2c-TZVPPall and diffuse functions. The polarisability is the electronic part alone, from the dipole in small static fields."}, "checks_against_measurements": ["On 1 measured peak cross section of a transition metal's compound, BEB on Hartree–Fock's levels is off by 0.30 Å² (2.0%), but that is too few to judge. BEB on G₀W₀'s levels is off by 9.7%.", "The rates, and the cross sections away from the peak, aren't checked.", "On 23 measured first photoelectron bands of transition metals' compounds (mostly closed shells), G₀W₀ is off by a mean of 0.25 eV (2.6%) and at most 0.7 eV, which passes the limit of 5% that was set beforehand. Their deeper levels aren't checked.", "On 16 measured polarisabilities (of hydrides, halides, three metallocenes and OsO4), ωB97M-V is off by a mean of 0.31 Å³ (3.6%), which passes the limit of 6% that was set beforehand, as do its trends. It had no case like this one, so this counts as unchecked."], "doubts": ["Some of these results are doubtful; see the notes after them."], "vertical_ionisation_energy_eV": {"ωB97M-V": 9.99, "PBE0-D3(BJ)": 9.91, "r²SCAN-D4": 9.83, "B2GP-PLYP-D3(BJ)": 10.07, "CCSD(T)": 10.53}, "Hartree–Fock_orbitals_[binding_eV,kinetic_eV,electrons]": [[11.1, 49.2, 2, "moved to the ionisation energy"], [13.1, 49.9, 2], [13.1, 64.3, 2], [13.8, 47.6, 2], [14.3, 58.4, 2], [14.6, 70.1, 2], [15.1, 33.4, 2], [15.5, 71.8, 2], [15.7, 28.1, 2], [16.1, 84.3, 2], [16.9, 77.1, 2], [17.8, 42.1, 2], [18.0, 27.9, 2], [18.5, 36.2, 2], [23.8, 42.7, 2], [27.0, 37.6, 2], [33.6, 52.1, 2], [34.2, 84.3, 4], [67.1, 84.9, 6], [102.5, 46.7, 2], [307.1, 436.0, 4], [425.1, 601.9, 2], [560.4, 794.7, 4]], "BEB_cross_section_Å²": {"10 eV": 0.000674, "12 eV": 0.205, "15 eV": 0.785, "20 eV": 3.12, "30 eV": 7.24, "50 eV": 11.2, "70 eV": 12.5, "100 eV": 12.7, "200 eV": 10.8, "500 eV": 6.7, "1000 eV": 4.16}, "its_peak": {"eV": 90, "Å²": 12.7}, "BEB_rate_coefficient_for_Maxwellian_electrons_m³_per_s": {"kT = 2 eV": {"value": 1.4e-16, "with_the_methods'_highest_and_lowest_ionisation_energies": [1.2e-16, 1.5e-16]}, "kT = 3 eV": {"value": 1.4e-15, "with_the_methods'_highest_and_lowest_ionisation_energies": [1.3e-15, 1.5e-15]}, "kT = 5 eV": {"value": 1.1e-14, "with_the_methods'_highest_and_lowest_ionisation_energies": [1.1e-14, 1.1e-14]}, "kT = 10 eV": {"value": 7e-14, "with_the_methods'_highest_and_lowest_ionisation_energies": [6.8e-14, 7.1e-14]}}, "on_G₀W₀'s_levels": {"G₀W₀_levels_[binding_eV,kinetic_eV,electrons,make-up]": [[10.3, 54.3, 2, "47% N 2p"], [11.1, 66.9, 2, "97% O 2p"], [11.7, 48.8, 2, "57% O 2p, 25% H 1s"], [12.1, 48.3, 2, "31% H 1s, 25% O 2p"], [12.6, 73.5, 2, "56% O 2p, 25% Cr 3d"], [13.1, 78.3, 2, "58% O 2p, 36% Cr 3d"], [13.3, 74.5, 2, "32% Cr 3d, 27% O 2p"], [13.6, 89.6, 2, "56% O 2p, 28% Cr 3d"], [14.3, 34.7, 2, "54% C 2p, 33% H 1s"], [14.3, 77.4, 2, "49% O 2p, 34% Cr 3d"], [14.9, 28.8, 2, "59% C 2p, 37% H 1s"], [16.4, 40.5, 2, "41% C 2p, 28% N 2p"], [16.6, 28.7, 2, "49% C 2p, 23% H 1s"], [17.0, 35.7, 2, "43% C 2p, 27% N 2p"], [21.2, 43.8, 2, "30% H 1s, 24% C 2s"], [24.0, 38.8, 2, "47% C 2s, 29% H 1s"], [27.8, 90.1, 2, "87% O 2s"], [28.2, 80.2, 2, "69% O 2s"], [28.8, 54.8, 2, "38% N 2s, 20% C 2s"], [56.5, 83.4, 6, "97% Cr 3p", "DFT's"], [86.5, 45.8, 2, "95% Cr 3s", "DFT's"], [281.1, 435.5, 4, "99% C 1s", "DFT's"], [393.9, 601.4, 2, "100% N 1s", "DFT's"], [523.7, 793.9, 4, "100% O 1s", "DFT's"]], "BEB_cross_section_Å²": {"12 eV": 0.228, "15 eV": 1.45, "20 eV": 4.49, "30 eV": 9.13, "50 eV": 13.4, "70 eV": 14.7, "100 eV": 14.8, "200 eV": 12.4, "500 eV": 7.67, "1000 eV": 4.75}, "its_peak": {"eV": 86, "Å²": 14.9}, "BEB_rate_coefficient_for_Maxwellian_electrons_m³_per_s": {"kT = 2 eV": 2.1e-16, "kT = 3 eV": 2.1e-15, "kT = 5 eV": 1.6e-14, "kT = 10 eV": 9e-14}, "agreement": "Its first level, at 10.27 eV, is 3% above ωB97M-V's vertical ionisation energy. Its peak is 17% above that on Hartree–Fock's levels, and its rate at kT = 3 eV is 49% above theirs."}, "in_ωB97M-V": {"dipole_moment_D": 5.14, "mean_polarisability_Å³": 11.7}, "atoms_in_ωB97X-D3(BJ)_Å": "Cr 0.000 0.000 0.000; O 0.637 0.935 1.063; O -1.192 -0.881 0.460; H -0.667 1.000 -0.988; C 2.531 -0.364 -1.213; N 1.153 -0.811 -1.052; C 0.838 -2.034 -1.781; H 2.727 -0.135 -2.274; H 3.225 -1.160 -0.894; H 2.712 0.536 -0.613; H -0.199 -2.335 -1.592; H 0.974 -1.867 -2.863; H 1.516 -2.846 -1.466", "notes_on_the_results": {"doubts": ["ωB97M-V is 0.53 eV from CCSD(T) for the vertical ionisation energy, so the main value is unsure.", "CCSD(T) is unsure, since its triples move it by 0.65 eV for the vertical ionisation energy.", "In the reference determinant of CCSD(T), CrO2H(NMe2)⁺ at the neutral's structure is a mixture of spins (⟨S²⟩ is 1.41, against 0.75 for a pure doublet), which makes CCSD(T) less sure."]}, "run_times": ["ωB97X-D3(BJ) relaxations of a neutral species, with its vibrations, and its single points in four functionals and with spin–orbit coupling, and its ions at that structure, its Hartree–Fock orbitals and its dipole in small fields, in PySCF (13 atoms): 568 s on 8 vCPUs (AMD EPYC).", "ωB97X-D3(BJ) single points of a neutral and its cation, with the neutral's Hartree–Fock orbitals and G0W0 levels, in PySCF (13 atoms): 101 s on 4 vCPUs (Intel Xeon)."]}